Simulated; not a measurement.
{"property": "migration barrier of a dopant or an impurity", "host": "SiC", "host_structure": "3C", "guest": "Hf", "defect": "interstitial Hf", "charge": 4, "unpaired_electrons": 0, "choice_of_charge": "A rough first look in r²SCAN tried the charges +4, +3, +2, +1 and 0. This one was taken as the lowest of those over part of the gap. It needn't be the stable one at a given Fermi level.", "definition": "The highest point of the lowest path that was found on which the guest can travel without end in at least one direction, counted from the defect's lowest form (a form is a relaxed local minimum), at a fixed charge and spin. As for diffusion in equilibrium, the path needn't pass through that form, though a guest that starts there has to get out of it first. The guest may take a host atom's site while that atom stays beside it (within 3.3 Å for the lowest form, unless the path has a lower one, and about 4.7 Å on the way, or 0.3 Å more in the larger cell). It leaves out the energy to form the defect, and any trapping at others.", "method": "Plane-wave PAW DFT in our DFT code, on the host's r²SCAN lattice, with the supercell fixed and all atoms free. Forms were relaxed from many starts and joined by climbing-image elastic bands, in r²SCAN at 420 eV, in 128 sites with one mean-value k-point. The search then went on from its low forms and hops in 250 sites with one mean-value k-point. In all it took 118 relaxations and 93 bands in r²SCAN. r²SCAN's barrier is from single points on the deciding structures, at 520 eV with 2×2×2 k-points. HSE06's adds to each of those the change from r²SCAN to HSE06 in the 128-site cell, where both relaxed the forms and the bands. HSE06 had no search of its own. The barrier has no spin polarisation. Single points at 420 eV, with the searches' k-points, then tested the lowest form and the highest saddle against r²SCAN's triplet and, if that lay under 2.5 eV above, against a start with opposite spins. Warnings about magnetism can come from those. A charged cell has a uniform background, and no correction, which would nearly cancel in a barrier. There is no zero-point, thermal, spin–orbit or added dispersion term.", "known_errors": "Against measured barriers of interstitials, r²SCAN missed 13 in covalent semiconductors, mostly silicon, by 0.11 eV on average (at worst 0.75 too low); 5 of H, Li and He in TiO₂, SnO₂ and In₂O₃ by 0.42 eV on average (at worst 1.15 too low); and 10 loosely measured ones, most in nitrides, by 0.43 eV on average (at worst 1.15 too low). HSE06 did about as well. None was of a halogen or in HfO₂, ZrO₂ or Al₂O₃, and a measured barrier can include trapping or be along a harder direction. The search can miss a lower form or path. A second one, with other random starts and twice the effort, moved 3 of 97 barriers by over 0.1 eV. VASP, on the same structures, came within 0.02 eV of 18 r²SCAN barriers of closed-shell defects in hosts with a gap, on average, and 0.11 at worst.", "migration_barrier_eV": {"r2SCAN": 2.61, "HSE06": 2.63}, "r2SCAN_barrier_is_for_travel": "in all three dimensions", "directions": {"about": "These are r²SCAN's as relaxed, and those by extent count from form A. Directions and planes are in the conventional cell, and stand for their equivalents, which together may span more dimensions than one path does. All but the lowest had a lighter search, and so are upper bounds.", "r2SCAN_barriers_by_extent_of_travel_eV": {"in all three dimensions": 2.62}, "if_it_never_rests_on_a_host_site": {"r2SCAN_barrier_eV": 2.52, "from_a_form_whose_r2SCAN_energy_is_eV": 0.41, "which_is": "Hf between the sites. Nearest to the guest are 4 C at 2.01 Å and 6 Si at 2.49 Å."}}, "path": {"about": "Structures and energies here are r²SCAN's as relaxed, before the final single points, and energies count from form A. A letter stands for all of a form's copies by symmetry, and a hop may be taken either way. Up to five of the lowest forms are listed, with those on the path. Other atoms than those named may lie well off their sites.", "forms": {"A": {"r2SCAN_energy_eV": 0.0, "is": "Hf 0.3 Å from a site of Si, with a displaced Si atom 2.5 Å from it. Nearest to the guest are 4 C at 2.03 to 2.21 Å."}, "B": {"r2SCAN_energy_eV": 0.41, "is": "Hf between the sites. Nearest to the guest are 4 C at 2.01 Å and 6 Si at 2.49 Å."}, "C": {"r2SCAN_energy_eV": 2.3, "is": "Hf between the sites, with a displaced Si atom 2.4 Å from it. Nearest to the guest are 1 C at 1.95 Å, 2 C at 2.17 Å and 2 Si at 2.34 to 2.41 Å."}, "D": {"r2SCAN_energy_eV": 2.58, "is": "Hf between the sites. Nearest to the guest are 3 C at 2.08 to 2.09 Å, 4 Si at 2.27 to 2.47 Å and 3 C at 2.44 to 2.46 Å."}, "E": {"r2SCAN_energy_eV": 2.6, "is": "Hf 0.5 Å from a site of Si, with a displaced Si atom 2.3 Å from it. Nearest to the guest are 1 C at 1.96 Å, 3 C at 2.18 Å and 1 Si at 2.32 Å."}}, "hops": [{"hop": 1, "between": ["C", "A"], "largest_moves": "Si by 1.8 Å and Hf by 1.1 Å", "r2SCAN_energies_along_it_eV": [2.25, 2.38, 2.03, 0.94, 0.27, 0.03, 0.01]}, {"hop": 2, "between": ["C", "D"], "largest_moves": "Si by 1.1 Å and Hf by 0.6 Å", "r2SCAN_energies_along_it_eV": [2.3, 2.48, 2.62, 2.59, 2.58], "is_the_highest": true}], "a_sequence_of_hops_that_repeats": [1, 2, 2, 1], "at_the_highest_saddle": "Nearest to the guest are 3 C at 2.01 to 2.14 Å, 4 Si at 2.27 to 2.50 Å and 2 C at 2.39 to 2.45 Å."}, "r2SCAN_as_relaxed_by_sites_in_the_supercell_eV": {"128": 2.84, "250": 2.62, "128, for the larger cell's form and saddle": 2.84}, "structures": {"about": "The cells are the host's r²SCAN ones. The atoms are those within 4.5 Å of the guest, in Å from it, as r²SCAN relaxed them. The saddle needn't lie beside the lowest form.", "space_group": "F-43m (216)", "conventional_cell_ang": [[4.356, 0.0, 0.0], [0.0, 4.356, 0.0], [0.0, 0.0, 4.356]], "supercell_ang": [[0.0, 10.891, 10.891], [10.891, 0.0, 10.891], [10.891, 10.891, 0.0]], "lowest_form": ["Hf 0.00 0.00 0.00", "C 1.23 -1.29 -0.97", "C -1.29 1.23 -0.97", "C 1.08 1.08 1.57", "C -1.12 -1.11 1.54", "Si -0.03 -0.02 2.54", "Si 2.21 -0.05 -1.96", "Si -0.06 2.22 -1.96", "Si -0.01 -2.26 -1.96", "Si -2.27 0.00 -1.96", "Si 2.19 2.20 0.27", "Si 2.20 -2.25 0.27", "Si -2.26 2.21 0.27", "Si -2.24 -2.24 0.26", "C 1.05 1.06 -2.96", "C -1.12 -1.11 -2.97", "Si 2.37 -0.02 2.52", "Si -0.03 2.38 2.51", "C 3.22 1.05 -0.78", "C 1.04 3.23 -0.78", "Si -0.03 -2.42 2.51", "Si -2.43 -0.02 2.51", "C -1.10 -3.28 -0.79", "C -3.29 -1.09 -0.79", "C 3.26 -1.13 1.38", "C -1.14 3.27 1.38", "C 1.08 -3.32 1.38", "C -3.32 1.09 1.38", "C 1.03 -1.08 3.56", "C -1.09 1.04 3.56", "Si -0.03 -0.02 -4.07", "Si 4.36 -0.02 0.29", "Si -0.03 4.37 0.29", "Si -0.03 -4.41 0.29", "Si -4.42 -0.02 0.29"], "highest_saddle": ["Hf 0.00 0.00 0.00", "C -0.37 1.98 0.07", "C 2.05 -0.40 0.25", "C -0.25 -0.42 -2.08", "Si -1.76 0.90 -1.13", "Si 1.30 0.58 1.83", "Si 0.91 -1.83 -1.12", "C -0.20 -0.40 2.35", "C -2.42 -0.36 0.15", "Si -1.41 -1.60 1.31", "C -0.24 -2.58 0.15", "Si 0.85 2.96 -0.97", "C 1.92 1.79 -2.00", "Si 3.08 0.74 -0.94", "Si 0.87 0.73 -3.15", "Si -1.39 2.97 1.26", "Si 3.13 -1.54 1.31", "Si -1.36 -1.51 -3.17", "Si -1.34 0.75 3.45", "C 2.11 1.93 2.50", "C -2.41 1.81 2.33", "Si -3.54 0.75 1.27", "C -2.59 1.95 -2.18", "Si 0.90 -1.54 3.49", "Si -3.53 -1.49 -0.96", "C 2.04 -2.67 -2.13", "Si 0.88 -3.69 1.27", "C 1.96 -2.58 2.35", "Si -1.36 -3.69 -0.96", "C -2.42 -2.56 -2.03", "C -2.45 -2.59 2.37", "C 1.94 3.98 0.17", "Si 3.09 2.94 1.24"]}, "warnings_in_any_run_including_those_set_aside": {"cutoff_below_recommended": "The cutoff of 420 eV is below the recommended 500 eV.", "changed_orbitals": "An atom's p, d or f electrons moved to other orbitals or atoms between two SCF runs.", "lost_moment": "An atom or the cell lost its initial magnetic moment.", "neb_end_point": "The last end point has a residual force of 0.123 eV/Å, so the barrier from this end point is underestimated.", "neb_electronic_states": "The barrier may be based on energies from two different electronic states."}, "run_times": ["a first look at one charge, with several r²SCAN relaxations side by side, in our DFT code (129 atoms): 312 s on 16 vCPUs (AMD EPYC).", "a stretch of the search, which is many r²SCAN relaxations and elastic bands, in our DFT code, 3 runs (129 to 251 atoms): 785 to 6,472 s each on 16 vCPUs (AMD EPYC).", "r²SCAN single point, in our DFT code, 2 runs (129 atoms): 19 to 22 s each on 16 vCPUs (AMD EPYC).", "r²SCAN single point, at the higher cutoff and on the finer mesh, in our DFT code, 3 runs (251 atoms): 101 to 175 s each on 16 vCPUs (AMD EPYC).", "relaxations in r²SCAN and then in HSE06, in our DFT code (129 atoms): 80 s on 16 vCPUs (AMD EPYC).", "elastic bands in r²SCAN and then in HSE06, with their ends' relaxations, in our DFT code, 2 runs (129 atoms): 460 to 555 s each on 16 vCPUs (AMD EPYC).", "HSE06 single point, in our DFT code (129 atoms): 63 s on 16 vCPUs (AMD EPYC).", "r²SCAN single points that test a closed shell against spin-polarised states, in our DFT code (251 atoms): 273 s on 16 vCPUs (AMD EPYC).", "r²SCAN and HSE06 single points that test a closed shell against spin-polarised states, in our DFT code, 2 runs (129 atoms): 324 to 377 s each on 16 vCPUs (AMD EPYC)."]}